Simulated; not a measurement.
{"formula": "LiC2O2", "space_group": "C2/m", "property": "point defect", "of": {"defect": "N on O's site", "site": ["O", "4h", 0, 0.2597, 0.5]}, "method": {"name": "HSE06 supercell at one k-point, with the atoms held where r²SCAN left them after a search in PBEsol, and corrected for its size", "program": "VASP 6.6.1, with our DFT code for the band gap and the permittivities, and pydefect 0.10.1 for the correction"}, "notes": ["Only the nearest neighbours are listed, so longer bonds may be left out.", "The remaining notes are on the crystal's structure and ground state.", "The gap in r²SCAN is typically 20 to 30% too narrow, by our tests."], "caution": "Some of these results are doubtful; see the notes after them.", "structure": {"cell": {"a": 7.126, "b": 9.53, "c": 3.294, "beta": 101.2}, "sites": [["Li", "4g", 0, 0.1459, 0], ["C", "4h", 0, 0.3914, 0.5], ["C", "4i", 0.3603, 0, 0.334], ["O", "4h", 0, 0.2597, 0.5], ["O", "4i", 0.1925, 0, 0.1342]], "relaxed_in": "r²SCAN", "starting_structure": "a calculated one from the Materials Project"}, "values": {"host_band_gap_eV": 3.7, "stable_charges": [0, -1], "transition_levels": [{"charges": "0/-1", "above_valence_band_eV": 2.46, "below_conduction_band_eV": 1.24}]}, "ground_state": {"method": "r²SCAN", "program": "our DFT code", "energy_above_hull_meV_per_atom": 294, "magnetic_order": "none"}, "notes_on_the_results": {"notes": ["Charges from +1 to −1 were calculated, in a supercell of 80 atoms whose images lie 9.5 Å apart. There, at one mean-value k-point, away from Γ, VASP relaxed eight defect structures with PBEsol, and then, with r²SCAN, the best at each charge that the defect held. A relaxation stops, often at its first step in the second functional, once it is predicted to gain under 4 meV more in the first or 8 meV in the second, and that gain is counted. One that runs out of steps may have up to 50 meV left. The size correction (after Kumagai and Oba) uses a static permittivity of 3.7 to 6.2 by axis. Of two sites it is on the one that is lowest at a charge of −1, by 0.08 eV in PBEsol. Its other charges were started only there, and on another site its levels may differ.", "VASP then ran HSE06 on three of the defect's structures and on the perfect cell, with the atoms held. Those are the states that were stable in r²SCAN or might become so, and the hybrid hasn't tested any other charge. The valence-band top is the perfect cell's highest level, moved by r²SCAN's step from its k-point to the true top, and the gap of 3.7 eV is HSE06's by our DFT code.", "As the Fermi level rises through the gap, the defect's charge goes from 0 to −1. (0/−1) lies 2.46 eV above the valence-band top and 1.24 eV below the conduction-band bottom. No positive state was found to be stable in the gap.", "Counting from the valence-band top, the study from r²SCAN's energies, in the same gap, has (+1/0) at 0.14 eV; (0/−1) at 2.65 eV.", "At a charge of −1, it has 1 C at 1.26 Å, where O had 1 C at 1.25 Å. At a charge of 0, with one unpaired electron and 63% of the atoms' spin on one N, it has 1 C at 1.25 Å, where O had 1 C at 1.25 Å.", "At a charge of 0, HSE06 leaves a force of 0.8 eV/Å, net of any in the perfect cell, on an atom, so that state might gain up to some tenths of an eV by relaxing.", "HSE06 often makes so wide a gap too narrow, by a few tenths of an eV or, in the widest, by over 2 eV, so levels may lie further from one edge or both than is given, and one just inside the true gap may be missed."], "on_the_method": {"known_error": "Only two deep acceptors' levels were checked, which were 0.06 and 0.13 eV deeper than measured."}}, "run_times": {"this_property": ["Our DFT code, r²SCAN single point (10 atoms, 96 k-points): 6 s on 4 vCPUs (Intel Xeon).", "Our DFT code, HSE06 single point with band energies (10 atoms, 96 k-points, bands at 2 k-points): 62 s on 16 vCPUs (Intel Xeon).", "Our DFT code, r²SCAN single point with band energies (10 atoms, 175 k-points, bands at 4 k-points): 7 s on 4 vCPUs (Intel Xeon).", "Our DFT code, r²SCAN DFPT Γ-point phonons, permittivity and Born charges with their ground state (10 atoms, 144 k-points, further k-points of its own for the field's response): 14 s on 16 vCPUs (Intel Xeon).", "pydefect, finite-size charge corrections, 10 runs: 2 to 3 s each on 4 vCPUs (AMD EPYC), summing to 23 s.", "Its runs, timed or not, include those on the perfect crystal, and the semilocal search for the defect's structures."]}}